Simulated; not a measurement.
{"formula": "CaPtBi2", "space_group": "P4/nmm", "property": "electric field gradients and quadrupole couplings", "method": {"name": "r²SCAN+rVV10", "program": "dft", "known_error": "These runs use's own PAW data, which differ from the ground state's."}, "notes": ["Spin–orbit coupling is left out, which can move the gradients at and beside Pt and Bi. In our tests it moved some heavy elements' by next to nothing, and Bi's in Bi₂Se₃ by over half.", "We haven't compared a gradient at Pt with measurement, so the known error doesn't cover it."], "caution": "Some of these results are doubtful; see the notes after them.", "values": {"sites": {"Ca": {"Vzz_1e21_V_per_m2": -1.05, "asymmetry": 0.0, "isotope": "43Ca", "quadrupole_coupling_size_MHz": 1.04, "highest_NQR_line_MHz": 0.222}, "Pt": {"Vzz_1e21_V_per_m2": 4.02, "asymmetry": 0.0}, "Bi1": {"Vzz_1e21_V_per_m2": -65.9, "asymmetry": 0.0, "Vzz_axis": "along c", "isotope": "209Bi", "quadrupole_coupling_size_MHz": 672, "highest_NQR_line_MHz": 112}, "Bi2": {"Vzz_1e21_V_per_m2": 23.8, "asymmetry": 0.0, "Vzz_axis": "along c", "isotope": "209Bi", "quadrupole_coupling_size_MHz": 243, "highest_NQR_line_MHz": 40.6}}}, "structure": {"origin_choice": 2, "cell": {"a": 4.662, "c": 9.45}, "sites": [["Ca", "2c", 0.25, 0.25, 0.2301], ["Pt", "2a", 0.75, 0.25, 0], ["Bi", "2b", 0.75, 0.25, 0.5], ["Bi", "2c", 0.25, 0.25, 0.8362]], "relaxed_in": "r²SCAN+rVV10", "starting_structure": "a calculated one from the Alexandria database"}, "ground_state": {"method": "r²SCAN+rVV10", "program": "dft", "energy_above_hull_meV_per_atom": 64, "magnetic_order": "none"}, "notes_on_the_results": {"notes": ["The gradients are for atoms at rest. Vzz is the tensor's principal value of largest size. A coupling is the size of eQVzz/h, for the isotope's tabulated quadrupole moment Q (Stone, IAEA, INDC(NDS)-0833, 2021, and for Bi arXiv:2503.19488). A site's number counts its element's sites in the structure's order.", "By Löwdin's projections in the DFT code, Bi1's p orbital along the axis of Vzz holds 1.36 electrons, and the two across it 1.02 each on average; Bi2's p orbital along the axis of Vzz holds 1.02 electrons, and the two across it 1.16 each on average. These counts move charge from anions to cations, so they compare only between sites with like neighbours, and to about 0.03 electron. In our tests such counts followed large changes of a gradient, but not always those of about 10%.", "The gradient at Pt is what is left of large parts that cancel.", "At Ca and Pt, a coarser mesh of k-points may change the gradient by up to a quarter, or by 0.04 × 10²¹ V/m² where it is small."]}, "run_times": {"this_property": ["r²SCAN+rVV10 single point with electric field gradients (8 atoms, 1,960 k-points): 98 s on 4 vCPUs (Intel Xeon).", "r²SCAN+rVV10 single point with electric field gradients on a coarser k-mesh as a check (8 atoms, 968 k-points): 58 s on 4 vCPUs (Intel Xeon).", "r²SCAN+rVV10 single point (8 atoms, 432 k-points): 23 s on 4 vCPUs (AMD EPYC).", "Together these used 12 vCPU-minutes."]}}